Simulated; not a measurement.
{"formula": "FeTe3O7Cl", "space_group": "P2_1/c", "property": "relaxed structure and formation energy", "method": {"name": "r²SCAN+U+rVV10 (U = 2.5 eV on Fe)", "program": "our DFT code", "known_error": "On oxides and halides with a U in our tests, it missed measured formation enthalpies by 0.03 eV per atom and volumes by 2% on average. Its competing phases and elements may have used any of our builds. Put on one zero, their energies agreed within 0.13 meV per atom in nine of ten, but about one magnetic run in fifty ended in another state."}, "notes": ["A learned potential took the relaxation's first steps, and DFT finished it. No distortion of lower symmetry was looked for, except any that an order of spins or orbitals brings, so the crystal may be unstable against one.", "The values with spin–orbit coupling rest on a further run, with no atom moved and the spins started along c. All the others leave it out. In our tests on six compounds, our DFT code and VASP differed by 0.01 eV per atom on average in the coupling's effect on the formation energy.", "The hull is built from a list of measured and predicted phases of these elements, in the same method. Most of those were relaxed by a learned potential and then loosely by DFT, which in a few left the potential's cell as it was.", "The energies of the metals with a U, and of O₂, F₂ and Cl₂, each have a shift that is fitted to measured formation enthalpies.", "A label such as Te1 counts that element's sites, in the structure's order.", "The formation energy is relative to Fe's fitted energy, trigonal Te, Cl₂'s fitted energy and O₂'s fitted energy.", "Our list of phases has no other structure of this formula, so none was compared.", "In our tests on oxides, the gap in r²SCAN with a U missed measured ones by 0.5 eV on average, and was about as often too wide as too narrow.", "r²SCAN+U+rVV10 can choose the wrong magnetic order, or give one to a crystal that really has none."], "values": {"formation_energy_eV_per_atom": -1.238, "energy_above_hull_meV_per_atom": 10, "band_gap_eV": 2.55, "gap_is_direct": true, "least_direct_gap_eV": 2.55, "density_g_per_cm3": 4.87, "volume_Å3_per_atom": 16.64, "magnetic_order": "antiferromagnetic", "kind_of_order_is_decided_in_this_method": true, "net_moment_μB_per_formula_unit": 0.0, "formation_energy_with_spin_orbit_eV_per_atom": -1.223, "band_gap_with_spin_orbit_eV": 2.53, "dimensions_of_bonding": 3, "is_polar": false, "nearest_neighbours_Å": {"Fe–O": 1.86, "Te–O": 1.87, "Te–Cl": 3.04}, "neighbours": {"Fe": "5 O at 1.86 to 2.02 Å", "Te1": "4 O (2 at 1.90, 1 at 2.07 and 1 at 2.11 Å)", "Te2": "4 O (3 at 1.88 to 1.96 and 1 at 2.40 Å) and 1 Cl at 3.05 Å [TeO₃ trigonal pyramid]", "Te3": "3 O (1 at 1.87, 1 at 1.90 and 1 at 1.93 Å) and 2 Cl at 3.04 and 3.11 Å [TeO₃ trigonal pyramid]", "Cl": "3 Te (1 at 3.04, 1 at 3.05 and 1 at 3.11 Å)", "O1": "1 Te at 1.90 Å and 2 Fe at 1.98 and 2.02 Å", "O2, O6 and O7": "2 Te at 1.90 to 2.11 Å (127 to 143° apart)", "O3": "2 Te at 1.90 and 2.40 Å and 1 Fe at 2.01 Å", "O4 and O5": "1 Te at 1.87 to 1.88 Å and 1 Fe at 1.86 to 1.88 Å (Te–O–Fe 128 to 142°)"}, "shortest_distances_of_other_pairs_Å": {"Fe–Fe": 3.22}, "lowest_mixture_of_other_formulas": [{"formula": "Te6O11Cl2", "space_group": "Cmcm", "share_of_atoms": 0.792, "formation_energy_eV_per_atom": -1.125, "structure_is_from": "the Materials Project"}, {"formula": "Fe2O3", "space_group": "R-3c", "share_of_atoms": 0.208, "formation_energy_eV_per_atom": -1.715, "structure_is_from": "the Materials Project"}], "energy_above_that_mixture_meV_per_atom": 10}, "structure": {"cell": {"a": 10.734, "b": 7.35, "c": 10.841, "beta": 110.93}, "sites": [["Fe", "4e", 0.1182, 0.13, 0.0902], ["Te", "4e", 0.1019, 0.0059, 0.767], ["Te", "4e", 0.2441, 0.0258, 0.4362], ["Te", "4e", 0.3839, 0.602, 0.5836], ["Cl", "4e", 0.4924, 0.2164, 0.6212], ["O", "4e", 0.0426, 0.0051, 0.9126], ["O", "4e", 0.0913, 0.6096, 0.8348], ["O", "4e", 0.1352, 0.2404, 0.2651], ["O", "4e", 0.1509, 0.1404, 0.5316], ["O", "4e", 0.2748, 0.5016, 0.6673], ["O", "4e", 0.2895, 0.5074, 0.412], ["O", "4e", 0.2906, 0.6703, 0.0678]], "relaxed_in": "r²SCAN+U+rVV10 (U = 2.5 eV on Fe)", "before_relaxation": {"source": "a calculated one from the Materials Project", "space_group": "P2_1/c", "cell": {"a": 10.889, "b": 7.356, "c": 10.912, "beta": 111.3}, "sites": [["Fe", "4e", 0.1177, 0.1293, 0.0905], ["Te", "4e", 0.0988, 0.0082, 0.7675], ["Te", "4e", 0.2428, 0.0265, 0.4373], ["Te", "4e", 0.3806, 0.6008, 0.5825], ["Cl", "4e", 0.4915, 0.2193, 0.6185], ["O", "4e", 0.0398, 0.0109, 0.9109], ["O", "4e", 0.091, 0.6093, 0.8385], ["O", "4e", 0.133, 0.2389, 0.2644], ["O", "4e", 0.154, 0.1436, 0.5335], ["O", "4e", 0.2717, 0.503, 0.665], ["O", "4e", 0.2851, 0.5092, 0.412], ["O", "4e", 0.2917, 0.6692, 0.0678]]}}, "notes_on_the_results": {"notes": ["Through its 5 O, Fe shares an edge with 1 Fe, and corners with 6 Te. Through its 4 O, Te1 shares corners with 3 Fe and 3 Te (Te–O–Te 127 to 143°). Through its 1 Cl and 4 O, Te2 shares corners with 2 Fe and 5 Te (Te–O/Cl–Te 98 to 134°). Through its 2 Cl and 3 O, Te3 shares corners with 1 Fe and 6 Te (Te–O/Cl–Te 98 to 143°).", "The relaxed crystal is itself among the listed phases, one from the Materials Project, and the Materials Project or the COD lists a sample in its space group.", "Occupations of the d shells' natural orbitals, out of 1 for each spin, with U = 2.5 eV on Fe: Fe, majority 1.00 × 2, 0.99 × 3 and minority 0.24, 0.22, 0.16, 0.10, 0.08.", "The band gap is direct, at a point near k = (0.09, 0.13, −0.02). The conduction bands are as low at Γ, to within 0.01 eV. Here k is in the reciprocal axes of the conventional cell."]}, "run_times": {"relaxation_and_ground_state": ["The learned potential PET-OMat, first guess at the structure, which DFT may not use (48 atoms): 9 s on 4 vCPUs (AMD EPYC).", "Our DFT code, r²SCAN+U+rVV10 single point, 15 runs: from 12 s (48 atoms, 12 k-points, light settings) to 28 s (96 atoms, 6 k-points, spin-polarised, light settings) on 16 vCPUs (AMD EPYC), summing to 5.2 min.", "Our DFT code, r²SCAN+U+rVV10 relaxation, 4 runs (48 atoms, spin-polarised): from 45 s (48 k-points, 2 steps) to 2.3 min (18 k-points, 11 steps) on 16 vCPUs (AMD EPYC), summing to 5.6 min.", "Our DFT code, r²SCAN+U+rVV10 single point with band energies, 4 runs (48 atoms, spin-polarised): from 49 s (12 k-points, bands at 15 k-points) to 2.9 min (48 k-points, bands at 60 k-points) on 16 vCPUs (AMD EPYC), summing to 8.2 min.", "Our DFT code, r²SCAN+U+rVV10+SOC single point with band energies (48 atoms, 12 k-points, bands at 15 k-points): 2.3 min on 16 vCPUs (AMD EPYC).", "Together these used 5.7 vCPU-hours."]}}